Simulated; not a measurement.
{"formula": "SrZr4Se8", "space_group": "R-3m", "property": "relaxed structure and formation energy", "method": {"name": "r²SCAN+rVV10", "program": "dft", "known_error": "On compounds with a large volume per atom in our tests, it missed measured formation enthalpies by 0.06 eV per atom and volumes by 1.7% on average. Its competing phases and elements may have used any of our builds. Put on one zero, their energies agreed within 0.13 meV per atom in nine of ten, but about one magnetic run in fifty ended in another state."}, "notes": ["A learned potential took the relaxation's first steps, and DFT finished it. No distortion of lower symmetry was looked for, except any that an order of spins or orbitals brings, so the crystal may be unstable against one.", "The hull is built from a list of measured and predicted phases of these elements, in the same method. Most of those were relaxed by a learned potential and then loosely by DFT, which in a few left the potential's cell as it was.", "In our tests the cohesive energies of 22 transition metals missed by 0.4 eV per atom on average, and a compound carries its elements' errors in proportion.", "The states at the Fermi level are averaged over about 0.1 eV.", "A label such as Zr1 counts that element's sites, in the structure's order.", "The formation energy is relative to fcc Sr (ferromagnetic in r²SCAN+rVV10, unlike the real metal; the moments lower that metal by about 8 meV per Sr atom), ω-Zr (lower in r²SCAN+rVV10 than its usual form) and trigonal Se.", "Our list of phases has no other structure of this formula, so none was compared."], "values": {"formation_energy_eV_per_atom": -1.7, "energy_above_hull_meV_per_atom": 8, "cohesive_energy_eV_per_atom": 5.35, "band_gap_eV": 0.0, "states_at_fermi_level_per_eV_per_atom": 0.36, "unenhanced_sommerfeld_coefficient_mJ_per_K2_per_mol_of_atoms": 0.85, "density_g_per_cm3": 5.0, "volume_Å3_per_atom": 27.71, "magnetic_order": "none", "dimensions_of_bonding": 3, "is_polar": false, "nearest_neighbours_Å": {"Zr–Se": 2.68, "Sr–Se": 3.01}, "neighbours": {"Sr": "6 Se at 3.01 Å [SrSe₆ octahedron, angles 79 to 101°]", "Zr1": "6 Se at 2.68 Å [ZrSe₆ octahedron]", "Zr2": "6 Se (2 at 2.70 and 4 at 2.73 Å) [ZrSe₆ octahedron]", "Se1": "3 Zr at 2.70 Å", "Se2": "3 Zr (1 at 2.68 and 2 at 2.73 Å) and 1 Sr at 3.01 Å"}, "shortest_distances_of_other_pairs_Å": {"Zr–Zr": 3.78}, "lowest_mixture_of_other_formulas": [{"formula": "Zr2Se3", "space_group": "Cc", "share_of_atoms": 0.385, "formation_energy_eV_per_atom": -1.602, "structure_is_by_analogy": true}, {"formula": "SrZrSe3", "space_group": "Pnma", "share_of_atoms": 0.385, "formation_energy_eV_per_atom": -1.897, "structure_is_from": "the Materials Project"}, {"formula": "ZrSe2", "space_group": "P-3m1", "share_of_atoms": 0.231, "formation_energy_eV_per_atom": -1.57, "structure_is_from": "the Materials Project"}], "energy_above_that_mixture_meV_per_atom": 8}, "structure": {"cell": {"a": 7.556, "c": 21.859}, "sites": [["Sr", "3a", 0, 0, 0], ["Zr", "3b", 0, 0, 0.5], ["Zr", "9d", 0.5, 0, 0.5], ["Se", "6c", 0, 0, 0.2393], ["Se", "18h", 0.1636, 0.8364, 0.5737]], "relaxed_in": "r²SCAN+rVV10", "before_relaxation": {"source": "a calculated one from the Alexandria database", "space_group": "R-3m", "cell": {"a": 7.575, "c": 22.547}, "sites": [["Sr", "3a", 0, 0, 0], ["Zr", "3b", 0, 0, 0.5], ["Zr", "9d", 0.5, 0, 0.5], ["Se", "6c", 0, 0, 0.2379], ["Se", "18h", 0.1642, 0.8358, 0.5727]]}}, "notes_on_the_results": {"notes": ["Through its 6 Se, Sr shares edges with 6 Zr, and corners with 6 Zr. Through its 6 Se, Zr1 shares edges with 6 Zr, and corners with 6 Sr. Through its 6 Se, Zr2 shares edges with 2 Sr and 6 Zr.", "The relaxed crystal is itself among the listed phases, one from Alexandria.", "No lower state came from starting with parallel or opposed spins. The first, coarse run had moments, which died in the relaxation."]}, "run_times": {"relaxation_and_ground_state": ["The learned potential PET-MAD, first guess at the structure, which DFT may not use (13 atoms): 10 s on 4 vCPUs (AMD EPYC).", "r²SCAN+rVV10 single point, 10 runs (13 atoms): from 8 s (25 k-points, spin-polarised) to 28 s (108 k-points, spin-polarised, light settings) on 4 vCPUs, summing to 2.6 min.", "r²SCAN+rVV10 single point (26 atoms, 50 k-points, spin-polarised, light settings): 23 s on 16 vCPUs (Intel Xeon).", "r²SCAN+rVV10 single point (26 atoms, 50 k-points, spin-polarised, light settings): 3 s on one H100 GPU.", "r²SCAN+rVV10 relaxation (13 atoms, 100 k-points, spin-polarised, 6 steps): 5 s on one H100 GPU.", "r²SCAN+rVV10 relaxation (13 atoms, 100 k-points, spin-polarised, 6 steps): 30 s on 16 vCPUs (AMD EPYC).", "r²SCAN+rVV10 single point with band energies (13 atoms, 162 k-points, bands at 90 k-points): 10 s on 16 vCPUs (AMD EPYC).", "Together these used 28 vCPU-minutes and 8 s of an H100."]}}